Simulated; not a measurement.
{"formula": "HfCoSb", "space_group": "F-43m", "property": "the elastic constants, and the bulk, shear and Young's moduli", "method": {"name": "small strains, starting from the crystal as relaxed in PBEsol", "program": "our DFT code", "run_in": "PBEsol", "as_run": ["Our DFT code strained the relaxed crystal, in PBEsol."], "in_general": "The cell is strained slightly along each independent direction, its atoms are relaxed, and the elastic constants are read from the stresses, in the ground state's own method and magnetic order. The moduli are Hill's means for a dense polycrystal at 0 K. They say how a perfect crystal gives at first, and nothing of when it yields or breaks. Our DFT code, VASP or ABINIT gives the forces and stresses, and our own scripts fit the constants to them. Outside our DFT code they also relax the atoms, and they correct VASP's stress for its cutoff."}, "notes": ["Our DFT code strained the relaxed crystal, in PBEsol."], "structure": {"cell": {"a": 5.994}, "sites": [["Hf", "4a", 0, 0, 0], ["Co", "4c", 0.25, 0.25, 0.25], ["Sb", "4b", 0.5, 0.5, 0.5]], "relaxed_in": "PBEsol", "starting_structure": "a calculated one from the Open Quantum Materials Database"}, "values": {"bulk_modulus_in_GPa": 156, "shear_modulus_in_GPa": 90, "Young's_modulus_in_GPa": 226}, "notes_on_the_results": {"notes": ["Elastic constants in GPa (atoms relaxed under strains of about 1%): C₁₁ = 300, C₁₂ = 83.4, C₄₄ = 79.3.", "A polycrystal, by Hill's mean: bulk modulus 156 GPa, shear modulus 89.8 GPa, Young's modulus 226 GPa, Poisson's ratio 0.26."]}, "run_times": {"this_calculation": ["Our DFT code, PBEsol relaxation in a fixed cell for the elastic constants, 2 runs (3 atoms, 7×7×7 k-mesh): 6 s (3 steps) and 7 s (4 steps) on 4 vCPUs (AMD EPYC)."]}}